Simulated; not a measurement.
{"formula": "WRhB", "space_group": "Cmcm", "property": "optical response and colour of a metal", "method": {"name": "r²SCAN", "program": "dft", "known_error": "In our tests on 21 metals, its reflectance near 633 nm missed the measured one by 4 percentage points in the median, but by 19 to 28 in copper, TiN and AuAl₂, and in an earlier test by 38 in VN."}, "notes": ["The spectrum is that of independent particles, without local fields or spin–orbit coupling. The free electrons' damping isn't calculated, but taken as 0.1 eV. The transitions between bands are smeared by 0.1 eV, and their lifetimes, which would smooth peaks and dips, are left out.", "A reflectance is a flat surface's at normal incidence, and the colour is that of its mirror reflection in daylight. They and ε are means over polarisations. The film is free-standing and has that mean ε, and the sunlight is AM1.5G. The sphere is far smaller than the wavelength, and a value for a range is a mean over photon energy.", "The lowest plasmon is taken as the first energy at which ε₁ rises through zero with an ε₂ under 2, or under 5 if that zero is sharp."], "caution": "The crystal's structure or ground state is in some doubt; see the notes after the results.", "structure": {"cell": {"a": 3.476, "b": 13.568, "c": 2.944}, "sites": [["W", "4c", 0, 0.0893, 0.25], ["Rh", "4c", 0, 0.3043, 0.25], ["B", "4c", 0, 0.4657, 0.25]], "relaxed_in": "r²SCAN", "starting_structure": "a calculated one from the Alexandria database"}, "values": {"unscreened_plasma_energy_of_free_electrons_eV": 5.07, "least_unscreened_plasma_energy_over_polarisations_eV": 4.13, "polarisation_of_plasmon_and_onset": "along c", "lowest_plasmon_eV": null, "interband_onset_eV": null, "reflectance_percent": {"450 nm": 58, "550 nm": 58, "633 nm": 63, "650 nm": 64}, "permittivity_at_633_nm": {"ε1": -5.8, "ε2": 30}, "interband_ε2": {"0.5 eV": 61, "0.75 eV": 67, "1 eV": 63, "1.25 eV": 47, "1.5 eV": 42, "2 eV": 28, "3 eV": 23, "5 eV": 10}, "plasmonic_quality_−ε1/ε2_at_633_nm": 0.19, "colour_CIELAB": {"L*": 81, "a*": 3, "b*": 1, "C*": 3}, "sunlight_absorbed_by_an_opaque_piece_percent": 35, "daylight_through_a_10_nm_film_percent": 16, "width_of_hyperbolic_range_eV": 0.0, "absorption_of_a_small_sphere_in_water_um2_per_um3": {"400 to 700 nm": 10, "700 to 1350 nm": 3.0}, "mean_interband_ε2_from_800_to_2500_nm": 56}, "ground_state": {"method": "r²SCAN", "program": "dft", "energy_above_hull_meV_per_atom": 90, "magnetic_order": "none"}, "notes_on_the_results": {"notes": ["The free electrons' plasma energy is 5.07 eV (5.0 along a, 4.1 along b and 5.9 along c). The plasmon is given for light polarised along c, where the crystal conducts best. That polarisation's ε₁ first rises through zero at 9.02 eV, but with an ε₂ of 3.9 that is too damped to count as a plasmon. With such a loss a zero counts only if its width is under a fifth of its energy, and this one's width is 2.68 eV. That polarisation has no plasmon up to 24 eV.", "For light polarised along c, the ε₂ of the transitions between bands is already over 1 at 0.3 eV, the lowest energy that is looked at, so no onset is given.", "At 633 nm, by axis, ε is −1.2 + 20i along a, −3.3 + 45i along b and −13 + 26i along c. Depending on the polarisation, it reflects 55% along a, 67% along b and 68% along c, a contrast of 13 points.", "The absorption of a small sphere of it in water has no strong, clear peak between 0.5 and 5 eV, but rises to 52 μm² per μm³ by 5 eV. The sphere's plasmon needs ε₁ near −3.5 and a small ε₂.", "From 0.57 eV to 1.85 eV, ε₁ is negative for one polarisation and positive for another, and that is the widest of several such stretches. But to count as hyperbolic it has to be larger in size than ε₂ in both, and no such range is 0.05 eV wide. Within that stretch it comes nearest at 1.20 eV, where ε is −31 + 51i along a, 29 + 48i along b and −19 + 56i along c.", "The remaining notes are on the crystal's structure and ground state.", "Another structure of this formula, one built by analogy with a form of WCoB, in space group Pnma, lies 9 meV per atom below the crystal."]}, "run_times": {"this_property": ["r²SCAN single point with independent-particle optics (6 atoms, 880 k-points, 440-point k-mesh for the optics, 80 bands, k·p interpolation between the k-points): 66 s on 4 vCPUs (AMD EPYC)."]}}